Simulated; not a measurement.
{"formula": "La2Se2S", "space_group": "Cmc2_1", "property": "spin–orbit splittings at the band edges", "method": {"name": "r²SCAN with spin–orbit coupling", "program": "dft", "known_error": "In our tests on 11 semiconductors with no atom heavier than tellurium, r²SCAN's split-off energies were typically 5% under the measured ones (in Carrier and Wei, arXiv:cond-mat/0403409), while its gaps are usually too narrow, and its spin splittings have had only one test against measurement (Sakano et al., arXiv:1205.3005)."}, "notes": ["The bands, and so the gap, were made self-consistent with spin–orbit coupling, with no atom moved.", "Coordinates of k are in the reciprocal axes of the conventional cell.", "The remaining notes are on the crystal's structure and ground state.", "The gap in r²SCAN+rVV10 is typically 20 to 30% too narrow, by our tests."], "structure": {"cell": {"a": 4.279, "b": 17.675, "c": 7.38}, "sites": [["La", "4a", 0, 0.0532, 0], ["La", "4a", 0, 0.3154, 0.029], ["Se", "4a", 0, 0.3082, 0.4695], ["Se", "4a", 0, 0.4671, 0.2047], ["S", "4a", 0, 0.1095, 0.3643]], "relaxed_in": "r²SCAN+rVV10", "starting_structure": "a calculated one from the Alexandria database"}, "values": {"r²SCAN_gap_without_the_coupling_eV": 1.22, "r²SCAN_gap_with_the_coupling_eV": 1.2, "valence_top_at": "Γ", "conduction_bottom_at": "zone-boundary point k = (0, 1, 0)", "valence_spin_splitting_meV": 0, "valence_spin_splitting_coefficient_α_eV_Å": 0.08, "conduction_spin_splitting_meV": 0, "conduction_spin_splitting_coefficient_α_eV_Å": "under 0.05"}, "ground_state": {"method": "r²SCAN+rVV10", "program": "dft", "energy_above_hull_meV_per_atom": 80, "magnetic_order": "none"}, "notes_on_the_results": {"notes": ["Without the coupling, neither edge is a threefold level that lies clear of the other bands, so no split-off energy is given.", "Spins at the valence edge: the band's two branches lie within 1 meV of each other. Near Γ they part by 2αk, with a linear coefficient α of 0.08 eV Å along [0 1 0] and next to nothing across it. The spins keep mostly to one axis, along [1 0 0]. Their component along it makes up 99% of their squared length, with each direction of k weighted by its splitting squared. Rashba's pattern makes up 59% of the spins' squared length, with the same weights.", "Spins at the conduction edge: the band's two branches lie within 1 meV of each other. Near the zone-boundary point k = (0, 1, 0) they have no splitting that is linear in k, or one with a coefficient under 0.05 eV Å. The fit gives about 0.036, which is too small to be resolved here."]}, "run_times": {"this_property": ["r²SCAN single point, 2 runs (10 atoms): 16 s (40 k-points) and 25 s (160 k-points) on 4 vCPUs (AMD EPYC).", "r²SCAN single point with band energies, 2 runs (10 atoms, 40 k-points): 16 s (bands at 8 k-points) and 38 s (bands at 62 k-points) on 4 vCPUs (AMD EPYC).", "r²SCAN+SOC single point with band energies (10 atoms, 40 k-points, with a search for the band edges over many further k-points): 66 s on 16 vCPUs (AMD EPYC).", "Together these used 24 vCPU-minutes."]}}